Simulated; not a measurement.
{"formula": "Sr2Pt3Ga4Sn", "space_group": "P-4m2", "property": "plasma frequency and Fermi velocity", "method": {"name": "r²SCAN", "program": "The DFT code and BoltzTraP2 26.3.1", "known_error": "In our tests on 28 metals, its plasma frequencies missed the measured ones by 13% in the median and were mostly too high, most of all in the magnets Fe and FeSn, at 1.7 and 2.6 times the measured."}, "notes": ["BoltzTraP2 interpolated the bands from 654 irreducible k-points. The sums over the Fermi surface are at 300 K, without spin–orbit coupling. The plasma frequency is Drude's, unscreened. All electrons are taken to have one mean free path λ, which isn't calculated. Correlations that make electrons heavier are left out."], "values": {"plasma_frequency_eV": 4.71, "rms_fermi_velocity_1e5_m_per_s": 6.18, "resistivity_times_mean_free_path_1e-16_ohm_m2": 14.1, "lowest_plasma_frequency_eV": 2.65, "highest_plasma_frequency_eV": 5.45, "resistivity_times_mean_free_path_along_best_axis_1e-16_ohm_m2": 10.5, "resistivity_times_mean_free_path_along_worst_axis_1e-16_ohm_m2": 45.5}, "structure": {"cell": {"a": 4.37, "c": 10.832}, "sites": [["Sr", "2g", 0, 0.5, 0.2581], ["Pt", "1a", 0, 0, 0], ["Pt", "2g", 0, 0.5, 0.6209], ["Ga", "1c", 0.5, 0.5, 0.5], ["Ga", "1d", 0, 0, 0.5], ["Ga", "2g", 0, 0.5, 0.8521], ["Sn", "1b", 0.5, 0.5, 0]], "relaxed_in": "r²SCAN", "starting_structure": "a calculated one from the Alexandria database"}, "ground_state": {"method": "r²SCAN", "program": "dft", "energy_above_hull_meV_per_atom": 38, "magnetic_order": "none"}, "notes_on_the_results": {"notes": ["The plasma frequency is 5.45 eV in the ab plane and 2.65 along c, with a root mean square of 4.71. On their own k-mesh, these sums have 0.46 states per eV and atom at the Fermi level.", "The resistivity times λ is 10.5 × 10⁻¹⁶ Ω m² in the ab plane and 45.5 along c, with a harmonic mean of 14.1."]}, "run_times": {"this_property": ["r²SCAN single point with band energies (10 atoms, 256 k-points, bands at 50 k-points): 35 s on 4 vCPUs (AMD EPYC).", "r²SCAN single point with band energies, 6 runs (10 atoms, 256 k-points): from 16 s (bands at 105 k-points) to 62 s (bands at 320 k-points) on 16 vCPUs, summing to 3.3 min.", "BoltzTraP2, band interpolation and Boltzmann transport, 4 runs (10 atoms, 7 bands): from 5 s (50 irreducible k-points) to 7 s (654 irreducible k-points) on 4 vCPUs (AMD EPYC), summing to 23 s.", "Together these used 57 vCPU-minutes."]}}